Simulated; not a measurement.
{"formula": "CaRuO4F", "space_group": "C2/m", "property": "band gap and magnetic moments under pressure", "method": {"name": "r²SCAN, from cells of slightly less and more volume with the shape and atoms relaxed, at 0 K", "program": "dft", "known_error": "In our tests of r²SCAN on nine mostly stiff crystals without moments, the gap's dE/d ln V was on average 1.0 eV from the measured one and its dE/dP 7 meV per GPa, though a soft crystal's error per GPa can be many times that, and those tests say nothing of a magnet's slopes."}, "notes": ["The remaining notes are on the crystal's structure and ground state.", "r²SCAN can choose the wrong magnetic order, or give one to a crystal that really has none."], "caution": "Some of these results are doubtful; see the notes after them.", "structure": {"cell": {"a": 9.287, "b": 7.473, "c": 6.97, "beta": 104.52}, "sites": [["Ca", "4i", 0.1861, 0, 0.1093], ["Ru", "4i", 0.3532, 0, 0.7193], ["O", "4i", 0.2385, 0, 0.4872], ["O", "4i", 0.4596, 0, 0.2606], ["O", "8j", 0.187, 0.3191, 0.146], ["F", "4i", 0.0294, 0, 0.8221]], "relaxed_in": "r²SCAN", "starting_structure": "a calculated one from the Alexandria database"}, "values": {"gap_slope_with_pressure_meV_per_GPa": 17.3, "gap_slope_with_log_volume_eV": -0.51, "least_direct_gap_slope_with_log_volume_eV": -0.34, "log_moment_slope_with_log_volume": 0.06, "hydrostatic_bulk_modulus_GPa": 29.7}, "ground_state": {"method": "r²SCAN", "program": "dft", "energy_above_hull_meV_per_atom": 152, "band_gap_eV": 0.25, "magnetic_order": "antiferromagnetic"}, "notes_on_the_results": {"notes": ["With 1% less and more volume (steps of 0.01 in ln V), and the shape and atoms relaxed, in the same magnetic order, the pressure changes by +0.31 and −0.29 GPa, which is a bulk modulus of 29.7 GPa. Each 1% of volume changes a by 0.50%, b by 0.20% and c by 0.36%, and the angles too.", "The r²SCAN gap changes by +5 meV when squeezed and by −5 meV when stretched, so dE/d ln V is −0.51 eV and dE/dP is 17.3 meV per GPa.", "The least direct gap changes by +3 meV when squeezed and by −3 meV when stretched, so its dE/d ln V is −0.34 eV and its dE/dP is 11.4 meV per GPa.", "The integral of the spin density's size, which is 0.16 μB per atom, changes by −0.07% when squeezed and by +0.06% when stretched, so d ln m/d ln V is 0.06.", "Its elastic constants didn't settle whether the structure is mechanically stable, and these results are for it with its symmetry kept.", "A slope of under 1 eV in the volume is within the method's error, so even its sign is unsure.", "The remaining notes are on the crystal's structure and ground state.", "Against the structure on which the magnetic orders were first compared, the lowest one's relaxation strains the crystal by up to 1.8% and shifts atoms by up to 0.10 Å.", "Without a U, the gap in r²SCAN of a compound with moments on an open d shell can be several times too narrow.", "The ground state leaves out spin–orbit coupling, which is strong on Ru, and can change or remove the moments, and with them the order and any gap."]}, "run_times": {"this_property": ["r²SCAN relaxation in a fixed cell, 7 runs (14 atoms, 192 k-points, spin-polarised): from 33 s (2 steps) to 58 s (6 steps) on 16 vCPUs (AMD EPYC), summing to 5.5 min.", "r²SCAN single point with band energies, 3 runs (14 atoms, 192 k-points, bands at 171 k-points, spin-polarised): 19 to 34 s each on 16 vCPUs (AMD EPYC), summing to 81 s.", "Together these used 1.8 vCPU-hours."]}}